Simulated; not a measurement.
{"formula": "HfNbAl2", "space_group": "P4/mmm", "property": "plasma frequency and Fermi velocity", "method": {"name": "r²SCAN", "program": "The DFT code and BoltzTraP2 26.3.1", "known_error": "In our tests on 28 metals, its plasma frequencies missed the measured ones by 13% in the median and were mostly too high, most of all in the magnets Fe and FeSn, at 1.7 and 2.6 times the measured."}, "notes": ["BoltzTraP2 interpolated the bands from 270 irreducible k-points. The sums over the Fermi surface are at 300 K, without spin–orbit coupling. The plasma frequency is Drude's, unscreened. All electrons are taken to have one mean free path λ, which isn't calculated. Correlations that make electrons heavier are left out."], "structure": {"cell": {"a": 4.11, "c": 4.166}, "sites": [["Hf", "1a", 0, 0, 0], ["Nb", "1c", 0.5, 0.5, 0], ["Al", "2e", 0, 0.5, 0.5]], "relaxed_in": "r²SCAN", "starting_structure": "a calculated one from the Alexandria database"}, "values": {"plasma_frequency_eV": 5.69, "rms_fermi_velocity_1e5_m_per_s": 6.74, "resistivity_times_mean_free_path_1e-16_ohm_m2": 10.7, "lowest_plasma_frequency_eV": 5.64, "highest_plasma_frequency_eV": 5.77, "resistivity_times_mean_free_path_along_best_axis_1e-16_ohm_m2": 9.7, "resistivity_times_mean_free_path_along_worst_axis_1e-16_ohm_m2": 11.3}, "ground_state": {"method": "r²SCAN", "program": "dft", "energy_above_hull_meV_per_atom": 90, "magnetic_order": "none"}, "notes_on_the_results": {"notes": ["The plasma frequency is 5.64 eV in the ab plane and 5.77 along c, with a root mean square of 5.69. On their own k-mesh, these sums have 0.48 states per eV and atom at the Fermi level.", "The resistivity times λ is 11.3 × 10⁻¹⁶ Ω m² in the ab plane and 9.70 along c, with a harmonic mean of 10.7."]}, "run_times": {"this_property": ["r²SCAN single point with band energies, 3 runs (4 atoms, 588 k-points): from 7 s (bands at 112 k-points) to 10 s (bands at 320 k-points) on 4 vCPUs (AMD EPYC), summing to 26 s.", "BoltzTraP2, band interpolation and Boltzmann transport, 2 runs (4 atoms, 4 bands): 7 s (112 irreducible k-points) and 8 s (270 irreducible k-points) on 4 vCPUs (AMD EPYC).", "Together these used 2.7 vCPU-minutes."]}}